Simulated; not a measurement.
{"material": "amorphous SiO₂/largely crystalline HfO₂ with an oxide layer of 50% La and 50% Lu, at 10.9×10¹⁴ cations/cm²", "family": "thinner and thicker dipole layers between amorphous silica and largely crystalline hafnia", "design": {"dopant": "La", "codopant": "Lu", "share": 50, "cations": 12}, "added_cations_1e14_per_cm2": {"La": 5.44, "Lu": 5.44}, "method": "Learned potentials made this structure. NEP89 quenched the two films, and PET-MAD relaxed them, and then, with every mass set to 25 u, melted the middle of the stack at 5000 K, held it at 3200 K for 4.5 ps, cooled it to 1400 K in 9 ps and then to 100 K, and relaxed it. r²SCAN at 500 eV (PAW, Γ point, dipole correction) then relaxed it for up to 12 steps, towards 0.12 eV/Å. Atoms tagged 0 stayed where the potentials put them, and those tagged 2 moved as one body. The undoped stacks' and crystalline oxides' values were calculated beforehand in the DFT code, with the same PAW files. A threshold shift is the vacuum step of a blank, which is the same stack with a layer of HfO₂, less this stack's. The blank's layer has as many cations as this one. What HSE06 adds to the blank is taken from a blank with eight. No cell was tested for whether bonds still join the silica to the hafnia.", "check_against_measurements": "At this dose the method failed its check. With La, Al and Y, mean shifts from the blank were 0.37 V off, where predicting no shift gives 0.29, though the three came out in the measured order. From the stack with no layer, which wasn't the check's zero, they were 0.20 V off. The measured values were interpolated or scaled from other doses, and the other elements and quantities are unchecked at this one. Measured with La alone, in other stacks: −55 mV for each 10¹⁴/cm² (Suarez-Segovia et al., IEEE Electron Device Letters), and −0.35 V from a cap of unknown dose (Sato et al., VLSI Symposium 2008). No measured shift was compared for Lu.", "limits": "There is no silicon channel, gate metal or fixed charge, and the layer was put at the interface by hand. The potentials have no explicit long-range electrostatics. PET-MAD's energies favour large dipoles more than r²SCAN's do, so it probably exaggerates differences between layers. The slab's free faces can set its gap. The melt's height is fixed by an assumed volume for each oxide, which the added thickness mostly repeats.", "note": "This is one small glass. Its step scatters from glass to glass by 0.6 to 1.2 V, depending on the layer, so only the mean of many is a prediction. A state's shares are as the DFT code divides it among the atoms, and another division would give other shares.", "zero_of_the_shifts": "The blank only adds HfO₂ to HfO₂, which should shift nothing, yet its vacuum step lies 0.41 ± 0.05 V from that of the stack with no layer, for an unknown cause. So the zero of these shifts is unsure by about that much, and those from the blank were mostly more negative than the measured ones.", "threshold_shift_of_all_cells_V": {"mean": -0.626, "standard_error": 0.07, "cells": 127, "mean_from_the_stack_with_no_layer": -0.213}, "left_out_of_the_mean_because": "the gap was under 0.2 eV", "r2SCAN": {"vacuum_step_hafnia_less_silica_eV": -2.754, "slab_gap_eV": 0.044, "highest_filled_state_shares": {"O": 0.96, "Si": 0.04, "Hf": 0.0, "La": 0.0, "Lu": 0.0}, "lowest_empty_state_shares": {"O": 0.42, "Si": 0.0, "Hf": 0.58, "La": 0.0, "Lu": 0.0}, "threshold_shift_V": 1.685, "largest_force_left_eV_per_angstrom": 0.085, "dopants": {"La": {"effective_coordination_number": 6.25, "oxygen_bond_angstrom": 2.468, "share_of_its_oxygens_on_Si": 0.47, "share_of_its_oxygens_on_Hf": 0.56}, "Lu": {"effective_coordination_number": 5.27, "oxygen_bond_angstrom": 2.217, "share_of_its_oxygens_on_Si": 0.5, "share_of_its_oxygens_on_Hf": 0.57}}, "Si_O_Si_bridges": 38, "oxygens_on_one_Si": 20, "O_O_bonds": 0}, "structure_from_the_learned_potentials": {"cell_angstrom": [10.5, 10.5, 30.0], "elements": "O O Si O Si O Si O O O O Si O Si O O Si O O O O O O Si O O O O Si O O O Si Si Si O O Si O O Si O Si O O Si Si O O Si O Si Si O Si Si O O O O O O O O O O O Si O O Si Si O O Hf Hf O O O Hf Hf O O O O Hf Hf O Hf O Hf Hf O O O O O O O Hf Hf O O O O O O O O O Hf Hf O O O Hf Hf O O Hf O Hf O O O O Hf O Hf Hf O Hf Hf O O O O O Hf O Hf O O O La O Lu O O Lu La O O O La O Lu O Lu O La La O O O O O Lu O La O O O Lu", "tags": "000011001110110101010000001100001000010110110011101011110100011001001010111221221112122122212111212211112111122112121222212221112221122212121221111111111111111111111111111111", "positions_angstrom": [[2.664, 7.051, 7.283], [5.564, 3.476, 7.754], [6.219, 0.589, 6.784], [2.446, 10.055, 8.694], [9.616, 4.465, 14.968], [7.982, 4.319, 14.841], [6.163, 3.412, 6.254], [1.375, 8.033, 5.25], [0.76, 0.437, 14.945], [7.113, 6.725, 10.036], [4.675, 5.798, 14.055], [8.824, 4.387, 7.072], [5.961, 7.55, 12.252], [5.428, 2.808, 11.432], [7.292, 1.156, 7.896], [0.895, 5.094, 11.428], [5.41, 6.345, 5.76], [3.982, 7.146, 9.618], [6.736, 7.254, 5.451], [3.325, 7.113, 12.191], [0.376, 8.959, 7.501], [8.032, 5.595, 7.752], [9.531, 3.603, 8.312], [0.558, 3.048, 8.334], [3.46, 4.846, 8.332], [6.916, 9.828, 6.05], [4.809, 3.208, 12.856], [8.554, 1.044, 10.741], [0.179, 8.973, 5.903], [4.008, 6.889, 5.066], [3.392, 2.081, 8.354], [5.607, 4.732, 5.436], [0.642, 3.52, 11.388], [7.649, 8.38, 6.242], [3.836, 6.4, 8.21], [9.908, 4.815, 5.931], [5.872, 1.86, 5.787], [2.392, 0.561, 14.952], [5.21, 6.528, 7.359], [1.637, 8.12, 10.165], [8.28, 2.254, 11.78], [7.77, 8.082, 7.852], [3.251, 7.98, 10.778], [9.62, 6.939, 9.49], [9.162, 8.438, 5.604], [3.307, 0.58, 7.732], [8.171, 6.83, 8.781], [10.022, 9.933, 12.335], [9.601, 3.183, 11.754], [0.934, 4.253, 5.826], [1.75, 2.769, 12.29], [4.21, 3.451, 8.618], [9.185, 10.087, 10.953], [5.156, 1.209, 11.293], [1.029, 9.203, 8.95], [4.642, 7.169, 13.232], [0.987, 2.714, 5.204], [4.529, 3.458, 10.222], [1.383, 4.032, 7.355], [1.86, 5.415, 5.192], [4.829, 0.07, 7.48], [1.034, 2.891, 9.876], [7.884, 9.057, 10.983], [2.594, 0.757, 6.277], [7.766, 3.491, 6.272], [7.011, 3.156, 11.329], [0.278, 0.039, 5.397], [2.464, 6.873, 5.663], [4.733, 8.369, 14.321], [0.528, 1.597, 7.586], [7.38, 7.529, 11.412], [1.073, 1.298, 6.056], [10.004, 4.301, 16.642], [6.176, 1.584, 19.459], [7.283, 5.657, 21.103], [2.551, 8.874, 24.513], [1.081, 8.877, 23.12], [10.255, 5.36, 19.284], [9.052, 8.885, 22.912], [2.553, 1.872, 24.513], [9.505, 8.872, 20.521], [0.224, 0.0, 21.309], [7.388, 5.355, 19.06], [1.406, 0.125, 24.934], [5.544, 6.598, 20.941], [2.552, 5.37, 24.511], [10.469, 3.623, 23.397], [10.415, 0.768, 18.045], [7.806, 5.376, 24.497], [3.85, 7.123, 24.883], [5.215, 7.125, 23.407], [2.061, 9.366, 21.025], [3.849, 0.123, 24.888], [0.431, 3.605, 21.282], [3.947, 1.232, 18.008], [0.198, 6.881, 17.297], [9.052, 1.875, 22.915], [7.726, 9.193, 13.929], [1.084, 5.373, 23.114], [5.213, 0.124, 23.41], [6.738, 3.442, 18.909], [7.909, 1.508, 13.207], [5.569, 0.257, 21.378], [0.906, 8.834, 19.542], [3.798, 8.878, 22.927], [4.912, 4.227, 18.372], [8.761, 1.148, 15.766], [6.722, 3.663, 21.14], [2.687, 0.543, 20.357], [6.327, 8.876, 23.114], [5.216, 3.624, 23.407], [1.103, 5.106, 17.593], [2.665, 4.795, 16.416], [6.33, 1.873, 23.121], [8.631, 2.307, 19.739], [10.471, 7.125, 23.396], [8.87, 6.698, 18.259], [9.102, 7.128, 24.865], [6.659, 0.122, 24.932], [7.804, 8.876, 24.499], [9.055, 5.376, 22.912], [4.249, 6.81, 19.347], [1.405, 3.625, 24.934], [9.101, 0.127, 24.876], [3.802, 1.871, 22.927], [0.391, 7.223, 21.387], [1.003, 5.426, 20.772], [8.444, 7.14, 20.469], [7.807, 1.873, 24.503], [10.467, 0.127, 23.4], [3.85, 3.62, 24.883], [4.638, 0.153, 19.556], [7.334, 1.492, 21.167], [6.33, 5.376, 23.113], [6.66, 3.628, 24.928], [1.408, 7.122, 24.928], [2.486, 5.795, 19.436], [9.1, 3.626, 24.868], [9.286, 10.404, 14.237], [3.801, 5.37, 22.927], [3.577, 2.991, 17.288], [1.083, 1.876, 23.118], [6.661, 7.126, 24.927], [9.016, 8.688, 18.486], [0.771, 9.158, 17.185], [2.844, 9.906, 16.022], [8.607, 7.312, 14.649], [3.161, 0.535, 13.547], [9.82, 8.832, 15.38], [0.216, 2.148, 16.333], [2.838, 0.995, 11.243], [7.238, 2.77, 17.192], [0.052, 3.251, 14.471], [10.145, 5.888, 14.43], [5.735, 5.486, 16.202], [5.853, 0.422, 15.273], [0.379, 1.858, 19.881], [10.347, 9.891, 9.808], [6.888, 2.365, 15.127], [4.664, 7.18, 17.49], [7.92, 0.401, 17.979], [5.795, 10.179, 13.034], [8.577, 6.932, 12.33], [3.686, 8.611, 19.93], [3.819, 9.401, 11.169], [4.892, 3.353, 15.727], [8.152, 10.31, 20.498], [4.864, 9.38, 16.324], [2.472, 2.062, 15.689], [2.987, 3.947, 14.02], [7.768, 6.744, 16.576], [5.803, 9.687, 18.222], [1.532, 3.128, 18.246], [10.486, 6.879, 11.324]]}, "structure_after_r2SCAN": {"cell_angstrom": [10.5, 10.5, 30.0], "elements": "O O Si O Si O Si O O O O Si O Si O O Si O O O O O O Si O O O O Si O O O Si Si Si O O Si O O Si O Si O O Si Si O O Si O Si Si O Si Si O O O O O O O O O O O Si O O Si Si O O Hf Hf O O O Hf Hf O O O O Hf Hf O Hf O Hf Hf O O O O O O O Hf Hf O O O O O O O O O Hf Hf O O O Hf Hf O O Hf O Hf O O O O Hf O Hf Hf O Hf Hf O O O O O Hf O Hf O O O La O Lu O O Lu La O O O La O Lu O Lu O La La O O O O O Lu O La O O O Lu", "tags": "000011001110110101010000001100001000010110110011101011110100011001001010111221221112122122212111212211112111122112121222212221112221122212121221111111111111111111111111111111", "positions_angstrom": [[2.664, 7.051, 7.283], [5.564, 3.476, 7.754], [6.219, 0.589, 6.784], [2.446, 10.055, 8.694], [9.626, 4.924, 14.491], [7.992, 4.856, 14.429], [6.163, 3.412, 6.254], [1.375, 8.033, 5.25], [0.784, 0.856, 14.638], [7.032, 6.832, 9.966], [4.886, 6.021, 13.754], [8.824, 4.387, 7.072], [5.886, 7.933, 12.036], [5.551, 2.907, 11.259], [7.292, 1.156, 7.896], [1.121, 5.197, 11.384], [5.41, 6.345, 5.76], [3.949, 7.193, 9.605], [6.736, 7.254, 5.451], [3.286, 7.263, 12.157], [0.376, 8.959, 7.501], [8.032, 5.595, 7.752], [9.531, 3.603, 8.312], [0.558, 3.048, 8.334], [3.46, 4.846, 8.332], [6.916, 9.828, 6.05], [5.244, 3.252, 12.815], [8.701, 1.274, 10.443], [0.179, 8.973, 5.903], [4.008, 6.889, 5.066], [3.392, 2.081, 8.354], [5.607, 4.732, 5.436], [0.733, 3.652, 11.324], [7.649, 8.38, 6.242], [3.836, 6.4, 8.21], [9.908, 4.815, 5.931], [5.872, 1.86, 5.787], [2.424, 0.982, 14.696], [5.21, 6.528, 7.359], [1.584, 8.147, 10.15], [8.341, 2.5, 11.409], [7.77, 8.082, 7.852], [3.189, 8.075, 10.712], [9.577, 6.926, 9.556], [9.162, 8.438, 5.604], [3.307, 0.58, 7.732], [8.165, 6.832, 8.771], [9.962, 10.186, 12.156], [9.628, 3.475, 11.488], [0.934, 4.253, 5.826], [1.804, 2.834, 12.223], [4.21, 3.451, 8.618], [9.164, 10.275, 10.736], [5.207, 1.337, 11.058], [1.029, 9.211, 8.925], [4.674, 7.439, 13.057], [0.987, 2.714, 5.204], [4.438, 3.561, 10.248], [1.383, 4.032, 7.355], [1.86, 5.415, 5.192], [4.829, 0.07, 7.48], [1.112, 2.931, 9.849], [7.832, 9.302, 10.762], [2.594, 0.757, 6.277], [7.766, 3.491, 6.272], [7.063, 3.342, 10.887], [0.278, 0.039, 5.397], [2.464, 6.873, 5.663], [4.73, 8.586, 14.198], [0.528, 1.597, 7.586], [7.312, 7.799, 11.216], [1.073, 1.298, 6.056], [10.05, 4.834, 16.157], [6.218, 2.116, 19.061], [7.332, 6.213, 20.728], [2.657, 9.442, 24.132], [1.186, 9.445, 22.739], [10.228, 5.886, 18.899], [9.157, 9.453, 22.532], [2.659, 2.44, 24.132], [9.546, 9.464, 20.137], [0.302, 0.557, 20.936], [7.386, 5.918, 18.703], [1.511, 0.693, 24.553], [5.603, 7.167, 20.613], [2.658, 5.938, 24.13], [10.574, 4.191, 23.017], [10.368, 1.317, 17.681], [7.911, 5.944, 24.116], [3.956, 7.691, 24.502], [5.321, 7.692, 23.027], [2.122, 9.823, 20.66], [3.954, 0.691, 24.507], [0.459, 4.164, 20.912], [3.942, 1.79, 17.768], [0.187, 7.397, 16.929], [9.158, 2.442, 22.534], [7.71, 9.581, 13.72], [1.189, 5.941, 22.734], [5.318, 0.692, 23.029], [6.755, 3.986, 18.527], [7.92, 1.824, 12.86], [5.694, 0.808, 21.012], [0.918, 9.407, 19.16], [3.903, 9.446, 22.546], [4.871, 4.783, 18.077], [8.745, 1.689, 15.416], [6.701, 4.218, 20.796], [2.841, 0.989, 20.135], [6.433, 9.444, 22.733], [5.322, 4.191, 23.026], [1.091, 5.617, 17.178], [2.631, 5.271, 16.001], [6.435, 2.44, 22.74], [8.612, 2.987, 19.332], [10.576, 7.693, 23.015], [8.878, 7.262, 17.924], [9.208, 7.696, 24.485], [6.765, 0.69, 24.551], [7.91, 9.444, 24.118], [9.161, 5.944, 22.532], [4.293, 7.224, 19.007], [1.511, 4.192, 24.553], [9.206, 0.695, 24.495], [3.907, 2.439, 22.546], [0.487, 7.804, 21.005], [0.989, 5.981, 20.357], [8.502, 7.705, 20.13], [7.912, 2.441, 24.122], [10.573, 0.695, 23.019], [3.955, 4.188, 24.502], [4.69, 0.666, 19.238], [7.365, 2.085, 20.781], [6.435, 5.944, 22.732], [6.766, 4.196, 24.548], [1.513, 7.69, 24.548], [2.484, 6.293, 19.05], [9.206, 4.194, 24.488], [9.258, 10.833, 13.955], [3.907, 5.938, 22.546], [3.534, 3.508, 16.996], [1.189, 2.444, 22.737], [6.767, 7.694, 24.546], [9.005, 9.248, 18.128], [0.767, 9.694, 16.845], [2.872, 10.369, 15.814], [8.629, 7.75, 14.377], [3.275, 0.841, 13.353], [9.788, 9.301, 15.141], [0.206, 2.65, 15.935], [2.83, 1.137, 10.992], [7.148, 3.464, 16.746], [-0.008, 3.657, 14.034], [10.204, 6.321, 13.858], [5.827, 5.903, 15.925], [5.939, 0.816, 15.11], [0.26, 2.428, 19.492], [10.377, 9.984, 9.706], [6.792, 2.834, 14.654], [4.738, 7.647, 17.188], [7.866, 0.919, 17.52], [5.751, 10.455, 12.838], [8.439, 7.228, 12.209], [3.698, 9.035, 19.56], [3.723, 9.518, 11.094], [4.827, 3.78, 15.434], [8.281, 10.972, 20.094], [4.879, 9.745, 16.08], [2.467, 2.501, 15.389], [3.19, 4.254, 13.67], [7.763, 7.248, 16.272], [5.835, 10.153, 17.941], [1.48, 3.663, 17.89], [10.446, 6.884, 11.434]]}, "run_times": ["melt and quench of 2 cells with the learned potential PET-MAD, 64 runs (174 atoms): 2,757 to 5,370 s each on 4 vCPUs (AMD EPYC, Intel Xeon).", "r²SCAN relaxation, 128 runs (174 atoms): 119 to 1,285 s each on 16 vCPUs (AMD EPYC, Intel Xeon).", "HSE06 single point, 3 runs (174 atoms): 583 to 1,109 s each on 16 vCPUs (AMD EPYC, Intel Xeon)."]}